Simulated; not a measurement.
{"formula": "VRu2Be", "space_group": "P4/mmm", "property": "electric field gradients and quadrupole couplings", "method": {"name": "r²SCAN", "program": "dft", "known_error": "In our tests on 74 crystals, 83 quadrupole couplings of various elements lay typically 10% from the measured ones, and within 25% four times in five, though small ones can be far off."}, "notes": ["The gradients are for atoms at rest. Vzz is the tensor's principal value of largest size. A coupling is the size of eQVzz/h, for the isotope's tabulated quadrupole moment Q (Stone, IAEA, INDC(NDS)-0833, 2021)."], "caution": "Some of these results are doubtful; see the notes after them.", "values": {"sites": {"V": {"Vzz_1e21_V_per_m2": 1.43, "asymmetry": 0.0, "Vzz_axis": "along c (towards a neighbouring Be)", "isotope": "51V", "quadrupole_coupling_size_MHz": 1.8, "highest_NQR_line_MHz": 0.386}, "Ru": {"Vzz_1e21_V_per_m2": -5.17, "asymmetry": 0.0, "isotope": "101Ru", "quadrupole_coupling_size_MHz": 57.5, "highest_NQR_line_MHz": 17.2}, "Be": {"Vzz_1e21_V_per_m2": -0.03}}}, "structure": {"cell": {"a": 2.923, "c": 5.639}, "sites": [["V", "1a", 0, 0, 0], ["Ru", "2h", 0.5, 0.5, 0.2621], ["Be", "1b", 0, 0, 0.5]], "relaxed_in": "r²SCAN", "starting_structure": "a calculated one from the Open Quantum Materials Database"}, "ground_state": {"method": "r²SCAN", "program": "dft", "energy_above_hull_meV_per_atom": 0, "magnetic_order": "none"}, "notes_on_the_results": {"notes": ["By Löwdin's projections, V's d orbitals hold 3.74 electrons, and dxy + dx²−y² − (dxz + dyz)/2 − dz² is +0.16, with z along the axis of Vzz. These counts move charge from anions to cations, so they compare only between sites with like neighbours, and to about 0.03 electron. A positive imbalance makes Vzz more positive, but uneven p orbitals, which aren't counted, often outweigh it.", "At Ru and Be, a coarser mesh of k-points may change the gradient by up to a quarter, or by 0.04 × 10²¹ V/m² where it is small.", "At Be the asymmetry comes out as 0.00, and 9Be's coupling and highest NQR line as 0.043 and 0.021 MHz. Only Vzz is given as a value, and it shows only that the gradient is near zero, since in a metal so small a one may be mostly the k-mesh's noise."]}, "run_times": {"this_property": ["r²SCAN single point with electric field gradients (4 atoms, 20,412 k-points): 18 s on 16 vCPUs (Intel Xeon).", "r²SCAN single point with electric field gradients (4 atoms, 7,840 k-points): 27 s on 4 vCPUs (Intel Xeon).", "r²SCAN single point (4 atoms, 4,096 k-points): 22 s on 4 vCPUs (Intel Xeon).", "Together these used 8.1 vCPU-minutes."]}}